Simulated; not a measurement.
{"formula": "Cs2Rb2RhO4", "space_group": "C2/m", "property": "refractive index and optical absorption", "method": {"name": "r²SCAN by independent particles, moved to HSE06's gap, without excitons, local fields, phonons or spin–orbit coupling", "program": "dft", "known_error": "We have no test on magnets, and in our tests on 54 other crystals with direct gaps over 1.2 eV, it missed the refractive index measured below the gap by 3% on average."}, "notes": ["The onsets share the error of HSE06's gap. In our one test on a magnet of a 4d or 5d metal HSE06's gap was about 2 eV wider than the measured one, and in 44 magnetic insulators of 3d metals it missed by 0.7 eV on average.", "The remaining notes are on the crystal's structure and ground state.", "r²SCAN can choose the wrong magnetic order, or give one to a crystal that really has none."], "caution": "Some of these results are doubtful; see the notes after them.", "values": {"refractive_index_at_long_wavelengths": 1.96, "electronic_permittivity": 3.85, "refractive_index_at_589_nm": 2.09, "refractive_index_at_589_nm_by_polarisation": {"at 27° from a": 1.77, "along b": 2.21, "at 42° from c": 2.27}, "birefringence_at_long_wavelengths": 0.361, "birefringence_at_589_nm": 0.505, "abbe_number": null, "onset_of_direct_absorption_at_1_per_μm_eV": 2.53, "onset_above_band_gap_eV": 0.08, "onset_of_direct_absorption_at_10_per_μm_eV": 3.31, "direct_absorption_at_589_nm_per_μm": 0, "efficiency_of_an_ideal_solar_cell_0.5_μm_thick_by_direct_absorption_percent": 9.2}, "structure": {"cell": {"a": 9.718, "b": 6.6, "c": 6.653, "beta": 104.42}, "sites": [["Cs", "4i", 0.1915, 0, 0.5905], ["Rb", "4i", 0.374, 0, 0.1306], ["Rh", "2a", 0, 0, 0], ["O", "8j", 0.0992, 0.2049, 0.1842]], "relaxed_in": "r²SCAN", "starting_structure": "a calculated one, made by putting other elements into a structure from the Materials Project or the Crystallography Open Database and relaxing it with the learned potential PET-OMat"}, "ground_state": {"method": "r²SCAN", "program": "dft", "energy_above_hull_meV_per_atom": 3, "magnetic_order": "antiferromagnetic"}, "notes_on_the_results": {"notes": ["Every transition is moved up by 1.33 eV, which makes the least direct gap 2.48 eV, as in HSE06. The band gap in HSE06 is 2.45 eV, and without phonons nothing is absorbed between the two.", "The transition across r²SCAN's least direct gap is forbidden or nearly so: its Kane energy 2|p|²/m is under 0.01 eV. No transition at that point up to 3.0 eV higher has a mean Kane energy of 1 eV.", "The polarisations' onsets lie close together: their spread, from where one reaches 1 per μm to where all do, is 0.07 eV.", "Up to 9 eV, the mean ε₂, smoothed by 0.1 eV, has 6 peaks, of which the lowest in energy and the most prominent are 0.41 at 2.7 eV, 5.7 at 3.5 eV, 3.4 at 4.3 eV and 5.5 at 7.7 eV.", "The mean index rises by 0.2098 from 656 to 486 nm, for an Abbe number of 5.2, which doesn't count, since the crystal absorbs at or near those wavelengths.", "Sunlight (AM1.5G) offers 6.8 mA/cm² above the band gap of 2.45 eV, of which a film 500 nm thick on a mirror, with no reflection at its front, absorbs 4.7. With only the radiative loss of a perfect absorber with that gap, a film's efficiency would be 9.2%. That is as uncertain as the absorption near the edge.", "The shift exceeds the gap that it corrects, so the strength of the absorption near the edge is uncertain. Where that absorption is strong, the index is uncertain too, even at long wavelengths. In a magnet one shift for all transitions is crude, and those within an ion's own shell, which colour many such crystals, are missing.", "The remaining notes are on the crystal's structure and ground state.", "Without a U, the gap in r²SCAN of a compound with moments on an open d shell can be several times too narrow.", "The ground state leaves out spin–orbit coupling, which is strong on Rh, and can change or remove the moments, and with them the order and any gap."]}, "run_times": {"this_property": ["HSE06 single point with band energies (18 atoms, 24 k-points, bands at 6 k-points, spin-polarised): 20 s on 16 vCPUs (AMD EPYC).", "r²SCAN single point with independent-particle optics (18 atoms, 96 k-points, 164 bands, k·p interpolation between the k-points, spin-polarised): 35 s on 16 vCPUs (AMD EPYC).", "r²SCAN single point with independent-particle optics (18 atoms, 96 k-points, 1 k-point for the optics, 37 empty bands, spin-polarised): 23 s on 16 vCPUs (AMD EPYC).", "Together these used 21 vCPU-minutes."]}}